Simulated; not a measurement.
{"formula": "Sr3Pd2Au9", "space_group": "Immm", "property": "optical response and colour of a metal", "method": {"name": "r²SCAN", "program": "dft", "known_error": "In our tests on 21 metals, its reflectance near 633 nm missed the measured one by 4 percentage points in the median, but by 19 to 28 in copper, TiN and AuAl₂, and in an earlier test by 38 in VN."}, "notes": ["The spectrum is that of independent particles, without local fields or spin–orbit coupling. The free electrons' damping isn't calculated, but taken as 0.1 eV. The transitions between bands are smeared by 0.1 eV, and their lifetimes, which would smooth peaks and dips, are left out.", "A reflectance is a flat surface's at normal incidence, and the colour is that of its mirror reflection in daylight. They and ε are means over polarisations. The film is free-standing and has that mean ε, and the sunlight is AM1.5G. The sphere is far smaller than the wavelength, and a value for a range is a mean over photon energy.", "r²SCAN puts the filled d bands of Au too high, so any transitions from them begin too low, in a true metal by some tenths of an eV.", "The lowest plasmon is taken as the first energy at which ε₁ rises through zero with an ε₂ under 2, or under 5 if that zero is sharp."], "structure": {"cell": {"a": 4.528, "b": 10.098, "c": 13.288}, "sites": [["Sr", "2a", 0, 0, 0], ["Sr", "4i", 0, 0, 0.3058], ["Pd", "4h", 0, 0.1792, 0.5], ["Au", "2d", 0.5, 0, 0.5], ["Au", "8l", 0, 0.2779, 0.1213], ["Au", "8l", 0, 0.3649, 0.3359]], "relaxed_in": "r²SCAN", "starting_structure": "a calculated one from the Alexandria database"}, "values": {"unscreened_plasma_energy_of_free_electrons_eV": 4.07, "least_unscreened_plasma_energy_over_polarisations_eV": 3.37, "polarisation_of_plasmon_and_onset": "along a", "lowest_plasmon_eV": null, "interband_onset_eV": null, "reflectance_percent": {"450 nm": 47, "550 nm": 46, "633 nm": 51, "650 nm": 52}, "permittivity_at_633_nm": {"ε1": -2.5, "ε2": 12}, "interband_ε2": {"0.5 eV": 42, "0.75 eV": 32, "1 eV": 30, "1.25 eV": 24, "1.5 eV": 18, "2 eV": 12, "3 eV": 10, "5 eV": 5.0}, "plasmonic_quality_−ε1/ε2_at_633_nm": 0.21, "colour_CIELAB": {"L*": 74, "a*": 3, "b*": 0, "C*": 3}, "sunlight_absorbed_by_an_opaque_piece_percent": 43, "daylight_through_a_10_nm_film_percent": 35, "width_of_hyperbolic_range_eV": 0.0, "absorption_of_a_small_sphere_in_water_um2_per_um3": {"400 to 700 nm": 22, "700 to 1350 nm": 6.6}, "mean_interband_ε2_from_800_to_2500_nm": 28}, "ground_state": {"method": "r²SCAN", "program": "dft", "energy_above_hull_meV_per_atom": 32, "magnetic_order": "none"}, "notes_on_the_results": {"notes": ["The free electrons' plasma energy is 4.07 eV (4.5 along a, 4.3 along b and 3.4 along c). The plasmon is given for light polarised along a, where the crystal conducts best. That polarisation's ε₁ first rises through zero at 2.04 eV, but with an ε₂ of 12 that is too damped to count as a plasmon. That polarisation has no plasmon up to 24 eV.", "For light polarised along a, the ε₂ of the transitions between bands is already over 1 at 0.3 eV, the lowest energy that is looked at, so no onset is given.", "At 633 nm, depending on the polarisation, it reflects 48% along a, 53% along b and 52% along c, a contrast of 5 points.", "The absorption of a small sphere of it in water has no strong, clear peak between 0.5 and 5 eV, but rises to 85 μm² per μm³ by 5 eV. The sphere's plasmon needs ε₁ near −3.5 and a small ε₂.", "From 6.95 eV to 7.53 eV, ε₁ is negative for one polarisation and positive for another, and that is the widest of several such stretches. But to count as hyperbolic it has to be larger in size than ε₂ in both, and no such range is 0.05 eV wide. Within that stretch it comes nearest at 7.04 eV, where ε is 0.20 + 2.4i along a, −0.26 + 3.0i along b and 0.13 + 2.6i along c."]}, "run_times": {"this_property": ["r²SCAN single point with independent-particle optics (14 atoms, 288 k-points, 144-point k-mesh for the optics, 232 bands, k·p interpolation between the k-points): 56 s on 16 vCPUs (AMD EPYC)."]}}